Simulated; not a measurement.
{"series": "A free film of polar orthorhombic (Pca2₁) ZrO2 with (110) faces, 8 layers of cations thick, at its crystal's own lattice, with n × (HF taken up) on each face of the cell", "what_changes": "the number n", "about": "These values are gathered from the members' own records, and the series may have further members that aren't given here. A pair of members is compared in the methods that have both. The methods disagree on it if two put it in opposite orders, each by more than any stated margin, and it's otherwise too close to tell if one is within that margin. Signs are counted likewise. A percentage is null where the mean size is within the margin. Agreement between methods doesn't show that they're right.", "quantities": [{"quantity": "the mean surface energy of its two faces, against free HF at 0 K, in J/m²", "methods_and_checks": ["Single points, in VASP unless another code is named, on r²SCAN+rVV10 structures that the learned potential PET-MAD searched, at 0 K with static nuclei. One-shot HSE06 is HSE06's energy and levels on r²SCAN+rVV10's orbitals, without self-consistency. It hasn't been checked against measurements. A search with twice the effort, from another seed, found a lower form, by over 0.02 J/m², in 3 of 34 films with an ending or moved ions that keep their phase. The largest gain was 0.09 J/m², or 8% of their mean surface energy. The records give the forms so found, but a film with no such start may have missed as much."], "members": [{"member": "n = 1", "r²SCAN+rVV10": 0.671, "r²SCAN": 0.475, "PBEsol": 0.439, "LDA": 0.523, "one-shot HSE06": 0.4, "HSE06": 0.397}, {"member": "n = 3", "r²SCAN+rVV10": -0.971, "r²SCAN": -1.07, "PBEsol": -0.984, "LDA": -1.19, "one-shot HSE06": -0.968}], "agreement": {"margin": 0.02, "all methods": {"on_each_member's_sign": {"agree": 2, "disagree": 0}, "on_each_pair's_order": {"agree": 1, "disagree": 0}}, "r²SCAN against r²SCAN+rVV10": {"on_each_member's_sign": {"agree": 2, "disagree": 0}, "on_each_pair's_order": {"agree": 1, "disagree": 0}, "mean_difference": -0.148, "mean_absolute_difference_as_percent_of_the_mean_size": 18.0, "mean_absolute_difference_in_changes_between_members_as_percent_of_their_mean_size": 5.9}, "PBEsol against r²SCAN+rVV10": {"on_each_member's_sign": {"agree": 2, "disagree": 0}, "on_each_pair's_order": {"agree": 1, "disagree": 0}, "mean_difference": -0.123, "mean_absolute_difference_as_percent_of_the_mean_size": 14.9, "mean_absolute_difference_in_changes_between_members_as_percent_of_their_mean_size": 13.3}, "LDA against r²SCAN+rVV10": {"on_each_member's_sign": {"agree": 2, "disagree": 0}, "on_each_pair's_order": {"agree": 1, "disagree": 0}, "mean_difference": -0.183, "mean_absolute_difference_as_percent_of_the_mean_size": 22.4, "mean_absolute_difference_in_changes_between_members_as_percent_of_their_mean_size": 4.3}, "one-shot HSE06 against r²SCAN+rVV10": {"on_each_member's_sign": {"agree": 2, "disagree": 0}, "on_each_pair's_order": {"agree": 1, "disagree": 0}, "mean_difference": -0.134, "mean_absolute_difference_as_percent_of_the_mean_size": 16.7, "mean_absolute_difference_in_changes_between_members_as_percent_of_their_mean_size": 16.7}}}, {"quantity": "the film's energy over the compound's usual crystal, against free HF at 0 K, in meV per cation", "methods_and_checks": ["Single points, in VASP unless another code is named, on r²SCAN+rVV10 structures that the learned potential PET-MAD searched, at 0 K with static nuclei. One-shot HSE06 is HSE06's energy and levels on r²SCAN+rVV10's orbitals, without self-consistency. It hasn't been checked against measurements. A search with twice the effort, from another seed, found a lower form, by over 0.02 J/m², in 3 of 34 films with an ending or moved ions that keep their phase. The largest gain was 0.09 J/m², or 8% of their mean surface energy. The records give the forms so found, but a film with no such start may have missed as much."], "members": [{"member": "n = 1", "r²SCAN+rVV10": 229.2, "r²SCAN": 187.8, "PBEsol": 179.6, "LDA": 191.8, "one-shot HSE06": 178.4, "HSE06": 177.9}, {"member": "n = 3", "r²SCAN+rVV10": -246.7, "r²SCAN": -260.3, "PBEsol": -233.2, "LDA": -305.1, "one-shot HSE06": -218.3}], "agreement": {"margin": 3.0, "all methods": {"on_each_member's_sign": {"agree": 2, "disagree": 0}, "on_each_pair's_order": {"agree": 1, "disagree": 0}}, "r²SCAN against r²SCAN+rVV10": {"on_each_member's_sign": {"agree": 2, "disagree": 0}, "on_each_pair's_order": {"agree": 1, "disagree": 0}, "mean_difference": -27.5, "mean_absolute_difference_as_percent_of_the_mean_size": 11.6, "mean_absolute_difference_in_changes_between_members_as_percent_of_their_mean_size": 5.8}, "PBEsol against r²SCAN+rVV10": {"on_each_member's_sign": {"agree": 2, "disagree": 0}, "on_each_pair's_order": {"agree": 1, "disagree": 0}, "mean_difference": -18.0, "mean_absolute_difference_as_percent_of_the_mean_size": 13.3, "mean_absolute_difference_in_changes_between_members_as_percent_of_their_mean_size": 13.3}, "LDA against r²SCAN+rVV10": {"on_each_member's_sign": {"agree": 2, "disagree": 0}, "on_each_pair's_order": {"agree": 1, "disagree": 0}, "mean_difference": -47.9, "mean_absolute_difference_as_percent_of_the_mean_size": 20.1, "mean_absolute_difference_in_changes_between_members_as_percent_of_their_mean_size": 4.4}, "one-shot HSE06 against r²SCAN+rVV10": {"on_each_member's_sign": {"agree": 2, "disagree": 0}, "on_each_pair's_order": {"agree": 1, "disagree": 0}, "mean_difference": -11.2, "mean_absolute_difference_as_percent_of_the_mean_size": 16.6, "mean_absolute_difference_in_changes_between_members_as_percent_of_their_mean_size": 16.6}}}, {"quantity": "the film's gap, in eV", "methods_and_checks": ["Single points, in VASP unless another code is named, on r²SCAN+rVV10 structures that the learned potential PET-MAD searched, at 0 K with static nuclei. One-shot HSE06 is HSE06's energy and levels on r²SCAN+rVV10's orbitals, without self-consistency. The crystals' ionisation energies in HSE06, one-shot or self-consistent, against 9 from photoemission on oxides and GaN: 7% off on average (our mark is 10%), and 3 are too large in size; the changes between them are 71% off (mark 50%), and 24 of 27 go the right way. This missed our marks. A search with twice the effort, from another seed, found a lower form, by over 0.02 J/m², in 3 of 34 films with an ending or moved ions that keep their phase. The largest gain was 0.09 J/m², or 8% of their mean surface energy. The records give the forms so found, but a film with no such start may have missed as much. With hydrogen on the faces, the levels depend on which of several nearly tied arrangements is lowest. In 33 of our first 94 watered films with several forms, those within 0.1 eV of each other differed by over 0.5 eV in the vacuum's step, and by up to 1.9 eV, or 30% of an ionisation energy. One-shot gaps are wider than self-consistent ones by 10% in TiO2, 32% in CeO2, and within 5% of them in our other compounds that had both."], "members": [{"member": "n = 1", "r²SCAN+rVV10": 4.37, "one-shot HSE06": 5.6, "HSE06": 5.5}, {"member": "n = 3", "r²SCAN+rVV10": 4.53, "one-shot HSE06": 5.75}], "agreement": {"margin": 0.05, "all methods": {"on_each_member's_sign": {"agree": 2, "disagree": 0}, "on_each_pair's_order": {"agree": 1, "disagree": 0}}, "one-shot HSE06 against r²SCAN+rVV10": {"on_each_member's_sign": {"agree": 2, "disagree": 0}, "on_each_pair's_order": {"agree": 1, "disagree": 0}, "mean_difference": 1.22, "mean_absolute_difference_as_percent_of_the_mean_size": 27.5, "mean_absolute_difference_in_changes_between_members_as_percent_of_their_mean_size": 6.2}}}, {"quantity": "the crystal's ionisation energy through the film's faces, as their mean, in eV", "methods_and_checks": ["Single points, in VASP unless another code is named, on r²SCAN+rVV10 structures that the learned potential PET-MAD searched, at 0 K with static nuclei. One-shot HSE06 is HSE06's energy and levels on r²SCAN+rVV10's orbitals, without self-consistency. The crystals' ionisation energies in HSE06, one-shot or self-consistent, against 9 from photoemission on oxides and GaN: 7% off on average (our mark is 10%), and 3 are too large in size; the changes between them are 71% off (mark 50%), and 24 of 27 go the right way. This missed our marks. A search with twice the effort, from another seed, found a lower form, by over 0.02 J/m², in 3 of 34 films with an ending or moved ions that keep their phase. The largest gain was 0.09 J/m², or 8% of their mean surface energy. The records give the forms so found, but a film with no such start may have missed as much. With hydrogen on the faces, the levels depend on which of several nearly tied arrangements is lowest. In 33 of our first 94 watered films with several forms, those within 0.1 eV of each other differed by over 0.5 eV in the vacuum's step, and by up to 1.9 eV, or 30% of an ionisation energy. One-shot gaps are wider than self-consistent ones by 10% in TiO2, 32% in CeO2, and within 5% of them in our other compounds that had both."], "members": [{"member": "n = 1", "r²SCAN+rVV10": 7.53, "one-shot HSE06": 8.27, "HSE06": 8.29}, {"member": "n = 3", "r²SCAN+rVV10": 7.87, "one-shot HSE06": 8.61}], "agreement": {"margin": 0.05, "all methods": {"on_each_member's_sign": {"agree": 2, "disagree": 0}, "on_each_pair's_order": {"agree": 1, "disagree": 0}}, "one-shot HSE06 against r²SCAN+rVV10": {"on_each_member's_sign": {"agree": 2, "disagree": 0}, "on_each_pair's_order": {"agree": 1, "disagree": 0}, "mean_difference": 0.74, "mean_absolute_difference_as_percent_of_the_mean_size": 9.6, "mean_absolute_difference_in_changes_between_members_as_percent_of_their_mean_size": 0.0}}}, {"quantity": "the energy of the change from the bare film, against free HF at 0 K, in eV for each (HF taken up)", "methods_and_checks": ["Single points, in VASP unless another code is named, on r²SCAN+rVV10 structures that the learned potential PET-MAD searched, at 0 K with static nuclei. One-shot HSE06 is HSE06's energy and levels on r²SCAN+rVV10's orbitals, without self-consistency. It hasn't been checked against measurements. A search with twice the effort, from another seed, found a lower form, by over 0.02 J/m², in 3 of 34 films with an ending or moved ions that keep their phase. The largest gain was 0.09 J/m², or 8% of their mean surface energy. The records give the forms so found, but a film with no such start may have missed as much."], "members": [{"member": "n = 1", "r²SCAN+rVV10": -2.818, "r²SCAN": -2.734, "PBEsol": -2.523, "LDA": -2.782, "one-shot HSE06": -2.625, "HSE06": -2.627}, {"member": "n = 3", "r²SCAN+rVV10": -2.208, "r²SCAN": -2.106, "PBEsol": -1.942, "LDA": -2.252, "one-shot HSE06": -1.933}], "agreement": {"margin": 0.03, "all methods": {"on_each_member's_sign": {"agree": 2, "disagree": 0}, "on_each_pair's_order": {"agree": 1, "disagree": 0}}, "r²SCAN against r²SCAN+rVV10": {"on_each_member's_sign": {"agree": 2, "disagree": 0}, "on_each_pair's_order": {"agree": 1, "disagree": 0}, "mean_difference": 0.093, "mean_absolute_difference_as_percent_of_the_mean_size": 3.7, "mean_absolute_difference_in_changes_between_members_as_percent_of_their_mean_size": 3.0}, "PBEsol against r²SCAN+rVV10": {"on_each_member's_sign": {"agree": 2, "disagree": 0}, "on_each_pair's_order": {"agree": 1, "disagree": 0}, "mean_difference": 0.281, "mean_absolute_difference_as_percent_of_the_mean_size": 11.2, "mean_absolute_difference_in_changes_between_members_as_percent_of_their_mean_size": 4.8}, "LDA against r²SCAN+rVV10": {"on_each_member's_sign": {"agree": 2, "disagree": 0}, "on_each_pair's_order": {"agree": 1, "disagree": 0}, "mean_difference": -0.004, "mean_absolute_difference_as_percent_of_the_mean_size": 1.6, "mean_absolute_difference_in_changes_between_members_as_percent_of_their_mean_size": 13.1}, "one-shot HSE06 against r²SCAN+rVV10": {"on_each_member's_sign": {"agree": 2, "disagree": 0}, "on_each_pair's_order": {"agree": 1, "disagree": 0}, "mean_difference": 0.234, "mean_absolute_difference_as_percent_of_the_mean_size": 9.3, "mean_absolute_difference_in_changes_between_members_as_percent_of_their_mean_size": 13.4}}}, {"quantity": "the mean surface stress, in N/m", "methods_and_checks": ["Single points, in VASP unless another code is named, on r²SCAN+rVV10 structures that the learned potential PET-MAD searched, at 0 K with static nuclei. One-shot HSE06 is HSE06's energy and levels on r²SCAN+rVV10's orbitals, without self-consistency. It hasn't been checked against measurements. A search with twice the effort, from another seed, found a lower form, by over 0.02 J/m², in 3 of 34 films with an ending or moved ions that keep their phase. The largest gain was 0.09 J/m², or 8% of their mean surface energy. The records give the forms so found, but a film with no such start may have missed as much."], "members": [{"member": "n = 1", "r²SCAN+rVV10": -0.4}, {"member": "n = 3", "r²SCAN+rVV10": -0.13}]}, {"quantity": "the polar shift in the film's middle, as a percentage of the crystal's", "methods_and_checks": ["Single points, in VASP unless another code is named, on r²SCAN+rVV10 structures that the learned potential PET-MAD searched, at 0 K with static nuclei. One-shot HSE06 is HSE06's energy and levels on r²SCAN+rVV10's orbitals, without self-consistency. It hasn't been checked against measurements. A search with twice the effort, from another seed, found a lower form, by over 0.02 J/m², in 3 of 34 films with an ending or moved ions that keep their phase. The largest gain was 0.09 J/m², or 8% of their mean surface energy. The records give the forms so found, but a film with no such start may have missed as much. With hydrogen on the faces, the levels depend on which of several nearly tied arrangements is lowest. In 33 of our first 94 watered films with several forms, those within 0.1 eV of each other differed by over 0.5 eV in the vacuum's step, and by up to 1.9 eV, or 30% of an ionisation energy."], "members": [{"member": "n = 1", "r²SCAN+rVV10": 94.0}, {"member": "n = 3", "r²SCAN+rVV10": 94.0}]}]}